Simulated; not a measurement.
{"formula": "Mg3Pd4Sn", "space_group": "I4/mmm", "property": "optical response and colour of a metal", "method": {"name": "r²SCAN", "program": "dft", "known_error": "In our tests on 21 metals, its reflectance near 633 nm missed the measured one by 4 percentage points in the median, but by 19 to 28 in copper, TiN and AuAl₂, and in an earlier test by 38 in VN."}, "notes": ["The spectrum is that of independent particles, without local fields or spin–orbit coupling. The free electrons' damping isn't calculated, but taken as 0.1 eV. The transitions between bands are smeared by 0.1 eV, and their lifetimes, which would smooth peaks and dips, are left out.", "A reflectance is a flat surface's at normal incidence, and the colour is that of its mirror reflection in daylight. They and ε are means over polarisations. The film is free-standing and has that mean ε, and the sunlight is AM1.5G. The sphere is far smaller than the wavelength, and a value for a range is a mean over photon energy. The dip is the lowest clear local minimum from 390 to 750 nm, and its place is only rough.", "The lowest plasmon is taken as the first energy at which ε₁ rises through zero with an ε₂ under 2, or under 5 if that zero is sharp. The strongest peak of energy loss can lie far higher. Over 8 eV ε₁ often grazes zero, so the plasmon can be many eV wide, and another zero could have counted. Its energy hasn't been tested against measurement."], "values": {"unscreened_plasma_energy_of_free_electrons_eV": 6.92, "polarisation_of_plasmon_and_onset": "none, as they are those of the mean ε", "lowest_plasmon_eV": 12.01, "interband_onset_eV": null, "reflectance_percent": {"450 nm": 32, "550 nm": 53, "633 nm": 72, "650 nm": 75}, "permittivity_at_633_nm": {"ε1": -7.9, "ε2": 5.0}, "dip_in_reflectance": {"wavelength_nm": 460, "reflectance_percent": 32}, "interband_ε2": {"0.5 eV": 51, "0.75 eV": 24, "1 eV": 16, "1.25 eV": 7.1, "1.5 eV": 4.3, "2 eV": 4.4, "3 eV": 8.4, "5 eV": 5.0}, "plasmonic_quality_−ε1/ε2_at_633_nm": 1.6, "colour_CIELAB": {"L*": 79, "a*": 8, "b*": 24, "C*": 26}, "sunlight_absorbed_by_an_opaque_piece_percent": 28, "daylight_through_a_10_nm_film_percent": 56, "width_of_hyperbolic_range_eV": 0.0, "absorption_of_a_small_sphere_in_water_um2_per_um3": {"400 to 700 nm": 34, "700 to 1350 nm": 2.6}, "mean_interband_ε2_from_800_to_2500_nm": 17}, "structure": {"cell": {"a": 4.507, "c": 12.802}, "sites": [["Mg", "2a", 0, 0, 0], ["Mg", "4e", 0, 0, 0.2489], ["Pd", "8g", 0, 0.5, 0.1251], ["Sn", "2b", 0, 0, 0.5]], "relaxed_in": "r²SCAN", "starting_structure": "a calculated one from the Alexandria database"}, "ground_state": {"method": "r²SCAN", "program": "dft", "energy_above_hull_meV_per_atom": 5, "magnetic_order": "none"}, "notes_on_the_results": {"notes": ["The mean ε₁ first rises through zero at 2.63 eV, but with an ε₂ of 5.6 that is too damped to count as a plasmon. The lowest zero that is sharp, or has little loss, is the plasmon at 12.01 eV.", "Up to 8 eV, the mean ε₂ of the transitions between bands has a local peak of 9.3 at 3.6 eV. It is already over 1 at 0.3 eV, the lowest energy that is looked at, so no onset is given. A clear window, in which it stays under 1 just above the plasmon, is looked for only where the plasmon lies under 5 eV.", "Between 0.5 and 5 eV, a small sphere of it in water absorbs with its most prominent peak at 2.31 eV, where its cross-section for each volume is 48 μm² per μm³ and ε is −3.3 + 5.0i. By 5 eV that cross-section has risen further, to 90. The sphere's plasmon needs ε₁ near −3.5 and a small ε₂.", "From 3.16 eV to 3.59 eV, ε₁ is negative for one polarisation and positive for another, and that is the widest of several such stretches. But to count as hyperbolic it has to be larger in size than ε₂ in both, and no such range is 0.05 eV wide. Within that stretch it comes nearest at 3.41 eV, where ε is 0.54 + 8.3i across c and −0.56 + 8.3i along c."]}, "run_times": {"this_property": ["r²SCAN single point with independent-particle optics (8 atoms, 512 k-points, 121 bands, k·p interpolation between the k-points): 83 s on 4 vCPUs (AMD EPYC)."]}}